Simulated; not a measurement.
{"formula": "RbTlSe5", "space_group": "Cm", "property": "refractive index and optical absorption", "method": {"name": "r²SCAN+rVV10 by independent particles, moved to HSE06's gap, without excitons, local fields, phonons or spin–orbit coupling", "program": "dft", "known_error": "In our tests on 54 crystals with direct gaps over 1.2 eV, it missed the refractive index measured below the gap by 3% on average, while Abbe numbers were about a quarter too high, and absorption near the edge was often only half the measured."}, "notes": ["If p, d or f levels of Tl form a band edge, spin–orbit coupling mixes them, which can brighten a weak or forbidden transition, though not one that parity forbids, and can shrink the spread between polarisations.", "The onsets share the error of HSE06's gap. In our tests on 150 semiconductors to which it gave 1 to 4 eV, HSE06 missed the measured gap by 0.3 eV on average, and was up to about 1 eV too narrow in ionic ones.", "Coordinates of k are in the reciprocal axes of the conventional cell.", "The remaining notes are on the crystal's structure and ground state.", "Without spin–orbit coupling, a narrow gap in r²SCAN+rVV10 of a compound of Sb, Te, Hg or Tl can be too wide as well as too narrow."], "caution": "Some of these results are doubtful; see the notes after them.", "structure": {"cell": {"a": 10.733, "b": 8.403, "c": 5.012, "beta": 116.44}, "sites": [["Rb", "2a", 0, 0, 0], ["Tl", "2a", 0.3706, 0, 0.7191], ["Se", "2a", 0.6782, 0, 0.3397], ["Se", "4b", 0.0863, 0.2748, 0.595], ["Se", "4b", 0.261, 0.2682, 0.0929]], "relaxed_in": "r²SCAN+rVV10", "starting_structure": "a calculated one from the Open Quantum Materials Database"}, "values": {"refractive_index_at_long_wavelengths": 3.28, "electronic_permittivity": 10.8, "refractive_index_at_589_nm": 4.16, "refractive_index_at_589_nm_by_polarisation": {"perpendicular to the bc plane": 3.22, "along b": 4.33, "along c": 4.84}, "birefringence_at_long_wavelengths": 0.473, "birefringence_at_589_nm": 1.626, "abbe_number": null, "onset_of_direct_absorption_at_1_per_μm_eV": 1.46, "onset_above_band_gap_eV": 0.23, "onset_of_direct_absorption_at_10_per_μm_eV": 1.77, "direct_absorption_at_589_nm_per_μm": 19, "efficiency_of_an_ideal_solar_cell_0.5_μm_thick_by_direct_absorption_percent": 25.9}, "ground_state": {"method": "r²SCAN+rVV10", "program": "dft", "energy_above_hull_meV_per_atom": 17, "magnetic_order": "none"}, "notes_on_the_results": {"notes": ["Every transition is moved up by 0.42 eV, which makes the least direct gap 1.44 eV, as in HSE06. The band gap in HSE06 is 1.22 eV, and without phonons nothing is absorbed between the two.", "The transition across r²SCAN+rVV10's least direct gap, at a point near k = (0.47, 0, 0.29), is weak: its Kane energy 2|p|²/m is 0.99 eV, as a mean over polarisations. The first transition at that point whose mean Kane energy is 1 eV or more lies 1.22 eV higher.", "Some polarisation reaches 1 per μm at 1.44 eV, and at 1.67 eV all of them do, a spread of 0.23 eV. The first polarisation lies at 9° from a and the last nearly perpendicular to the ab plane, 90° apart.", "Up to 8 eV, the mean ε₂, smoothed by 0.1 eV, has peaks of 19 at 2.7 eV and 8.9 at 4.9 eV.", "Light of 589 nm lies above the direct gap, so the index there is the real part of a complex one, which we haven't tested and which can change fast with the wavelength. The mean index rises by 0.3844 from 656 to 486 nm, for an Abbe number of 8.2, which doesn't count, since the crystal absorbs at or near those wavelengths.", "Sunlight (AM1.5G) offers 38.8 mA/cm² above the band gap of 1.22 eV, of which a film 500 nm thick on a mirror, with no reflection at its front, absorbs 30.5 by direct transitions. With only the radiative loss of a perfect absorber with that gap, a film's efficiency would be 25.9%.", "Spin–orbit coupling, which is left out, narrows the least direct gap by 0.06 eV, and may move the onsets by as much."]}, "run_times": {"this_property": ["HSE06 single point with band energies (7 atoms, 90 k-points, bands at 10 k-points): 48 s on 16 vCPUs (Intel Xeon).", "r²SCAN+rVV10 single point with independent-particle optics (7 atoms, 175 k-points, 88 bands, k·p interpolation between the k-points): 1.7 min on 4 vCPUs (Intel Xeon).", "r²SCAN+rVV10 single point with independent-particle optics (7 atoms, 175 k-points, 1 k-point for the optics, 12 empty bands): 45 s on 4 vCPUs (Intel Xeon).", "Together these used 23 vCPU-minutes."]}}